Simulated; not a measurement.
{"formula": "Rb3Pb2Br5Cl2", "space_group": "I4/mmm", "property": "band gap", "method": {"name": "HSE06, without phonons or spin–orbit coupling, but for the values that name the coupling", "program": "dft", "known_error": "In our tests on ten halides of Tl or Pb, HSE06 without spin–orbit coupling missed the measured gap by 0.3 eV on average, either way."}, "notes": ["The change that spin–orbit coupling makes to the gap is from HSE06 made self-consistent with it.", "If this is a halide perovskite, its gap with the coupling is far too narrow: in our tests by 0.5 eV with germanium, and in static cubic cells by 1.1 to 2.1 with tin and 1.5 with lead.", "Coordinates of k are in the reciprocal axes of the conventional cell."], "structure": {"cell": {"a": 5.866, "c": 27.849}, "sites": [["Rb", "2a", 0, 0, 0], ["Rb", "4e", 0, 0, 0.1801], ["Pb", "4e", 0, 0, 0.3919], ["Br", "2b", 0, 0, 0.5], ["Br", "8g", 0, 0.5, 0.1013], ["Cl", "4e", 0, 0, 0.293]], "relaxed_in": "r²SCAN+rVV10", "starting_structure": "a calculated one from the Alexandria database"}, "values": {"band_gap_eV": 2.64, "gap_type": "direct", "valence_top_at": "zone-boundary point k = (0.5, 0.5, 0)", "conduction_bottom_at": "zone-boundary point k = (0.5, 0.5, 0)", "least_direct_gap_eV": 2.64, "band_gap_with_spin_orbit_eV": 1.64, "least_direct_gap_with_spin_orbit_eV": 1.64}, "ground_state": {"method": "r²SCAN+rVV10", "program": "dft", "energy_above_hull_meV_per_atom": 87, "band_gap_eV": 2.35, "band_gap_with_spin_orbit_eV": 1.38, "magnetic_order": "none"}, "run_times": {"this_property": ["HSE06 single point with band energies, 2 runs (12 atoms): 7 s (9 k-points, bands at 1 k-point) and 26 s (25 k-points, bands at 2 k-points) on 16 vCPUs (Intel Xeon).", "HSE06+SOC single point with band energies (12 atoms, 9 k-points, bands at 1 k-point): 30 s on 16 vCPUs (Intel Xeon).", "Together these used 17 vCPU-minutes."]}}